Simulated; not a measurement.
{"formula": "Ba2AuGe3", "space_group": "Fmmm", "property": "relaxed structure and formation energy", "method": {"name": "r²SCAN", "program": "dft", "known_error": "On alloys and other crystals with few anions or none in our tests, it missed measured formation enthalpies by 0.05 eV per atom and volumes by 1.5% on average. Its competing phases and elements may have used any of our builds. Put on one zero, their energies agreed within 0.13 meV per atom in nine of ten, but about one magnetic run in fifty ended in another state."}, "notes": ["A learned potential took the relaxation's first steps, and DFT finished it. No distortion of lower symmetry was looked for, except any that an order of spins or orbitals brings, so the crystal may be unstable against one.", "The values with spin–orbit coupling rest on a further run, with no atom moved. All the others leave it out.", "The hull is built from a list of measured and predicted phases of these elements, in the same method. Most of those were relaxed by a learned potential and then loosely by DFT, which in a few left the potential's cell as it was.", "In our tests the cohesive energies of 22 transition metals missed by 0.4 eV per atom on average, and a compound carries its elements' errors in proportion.", "The states at the Fermi level are averaged over about 0.1 eV.", "A label such as Ba1 counts that element's sites, in the structure's order.", "The formation energy is relative to bcc Ba, fcc Au and diamond Ge."], "structure": {"cell": {"a": 8.826, "b": 9.942, "c": 15.248}, "sites": [["Ba", "8f", 0.25, 0.25, 0.25], ["Ba", "8h", 0, 0.2469, 0], ["Au", "8i", 0, 0, 0.3335], ["Ge", "8i", 0, 0, 0.1643], ["Ge", "16n", 0.2482, 0, 0.0822]], "relaxed_in": "r²SCAN", "before_relaxation": {"source": "a calculated one, made by putting other elements into a structure from the Materials Project or the Crystallography Open Database and relaxing it with the learned potential PET-OMat", "space_group": "Fmmm", "cell": {"a": 8.921, "b": 9.952, "c": 15.43}, "sites": [["Ba", "8f", 0.25, 0.25, 0.25], ["Ba", "8h", 0, 0.2468, 0], ["Au", "8i", 0, 0, 0.3331], ["Ge", "8i", 0, 0, 0.1647], ["Ge", "16n", 0.2494, 0, 0.0824]]}}, "values": {"formation_energy_eV_per_atom": -0.732, "energy_above_hull_meV_per_atom": 0, "cohesive_energy_eV_per_atom": 3.92, "band_gap_eV": 0.0, "states_at_fermi_level_per_eV_per_atom": 0.14, "unenhanced_sommerfeld_coefficient_mJ_per_K2_per_mol_of_atoms": 0.34, "density_g_per_cm3": 6.85, "volume_Å3_per_atom": 27.87, "magnetic_order": "none", "formation_energy_with_spin_orbit_eV_per_atom": -0.738, "band_gap_with_spin_orbit_eV": 0.0, "states_at_fermi_level_with_spin_orbit_per_eV_per_atom": 0.15, "dimensions_of_bonding": 3, "is_polar": false, "nearest_neighbours_Å": {"Ge–Ge": 2.51, "Au–Ge": 2.57, "Ba–Ge": 3.51, "Ba–Au": 3.56}, "neighbours": {"Ba1": "4 Au at 3.56 Å and 8 Ge at 3.57 Å", "Ba2": "10 Ge (2 at 3.51, 4 at 3.52 and 4 at 3.58 Å) and 2 Au at 3.57 Å", "Au": "3 Ge (2 at 2.57 and 1 at 2.58 Å) and 6 Ba (4 at 3.56 and 2 at 3.57 Å)", "Ge1": "2 Ge at 2.52 Å, 1 Au at 2.58 Å and 6 Ba (2 at 3.51 and 4 at 3.57 Å)", "Ge2": "2 Ge at 2.51 and 2.52 Å, 1 Au at 2.57 Å and 6 Ba (2 at 3.52, 2 at 3.57 and 2 at 3.58 Å)"}, "lowest_mixture_of_other_formulas": [{"formula": "Ba3Au2Ge4", "space_group": "C2/m", "share_of_atoms": 0.75, "formation_energy_eV_per_atom": -0.721, "structure_is_from": "Alexandria"}, {"formula": "BaGe2", "space_group": "Pnma", "share_of_atoms": 0.25, "formation_energy_eV_per_atom": -0.631, "structure_is_from": "the Materials Project"}], "energy_above_that_mixture_meV_per_atom": -33}, "notes_on_the_results": {"notes": ["Another structure of this formula, one built by analogy with a form of Ba₂AuSi₃, in space group P-6m2, lies 106 meV per atom above the crystal.", "The relaxed crystal is itself among the listed phases, one from OQMD.", "No moments survive from a start with parallel spins.", "Its electrons could fill whole bands, but these overlap the next by at least 0.83 eV."]}, "run_times": {"relaxation_and_ground_state": ["r²SCAN single point, 3 runs (12 atoms): from 13 s (96 k-points, light settings) to 19 s (96 k-points, spin-polarised, light settings) on 4 vCPUs (AMD EPYC), summing to 48 s.", "r²SCAN single point (12 atoms, 288 k-points): 11 s on 16 vCPUs (AMD EPYC).", "r²SCAN relaxation (12 atoms, 128 k-points, 5 steps): 15 s on 16 vCPUs (AMD EPYC).", "r²SCAN single point with band energies (12 atoms, 147 k-points, bands at 137 k-points): 21 s on 16 vCPUs (AMD EPYC).", "r²SCAN single point with density of states (12 atoms, 75 k-points, 600-point k-mesh for the density of states): 16 s on 16 vCPUs (AMD EPYC).", "r²SCAN+SOC single point with density of states (12 atoms, 75 k-points, 600-point k-mesh for the density of states): 39 s on 16 vCPUs (AMD EPYC).", "Together these used 30 vCPU-minutes."]}}